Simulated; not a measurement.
{"formula": "Ag2MgO4", "space_group": "I4_1/a", "property": "refractive index and optical absorption", "method": {"name": "r²SCAN by independent particles, moved to HSE06's gap, without excitons, local fields, phonons or spin–orbit coupling", "program": "dft", "known_error": "In our tests on 54 crystals with direct gaps over 1.2 eV, it missed the refractive index measured below the gap by 3% on average, while Abbe numbers were about a quarter too high, and absorption near the edge was often only half the measured."}, "notes": ["The onsets share the error of HSE06's gap. In our one test on a compound with trivalent Cu, Ag or Au, the mixed-valent AgO, HSE06's gap was a few tenths of an eV narrower than the measured one, though it often overstates other metals' gaps between d levels.", "The remaining notes are on the crystal's structure and ground state.", "In our tests on oxides and fluorides of Cu or Ag that is beyond divalent, the gap in r²SCAN was typically 45 to 65% narrower than HSE06's, which may itself be too wide."], "structure": {"origin_choice": 2, "cell": {"a": 5.626, "c": 10.077}, "sites": [["Ag", "8c", 0, 0, 0], ["Mg", "4b", 0, 0.25, 0.625], ["O", "16f", 0.1757, 0.0654, 0.8303]], "relaxed_in": "r²SCAN", "starting_structure": "a calculated one from the Alexandria database"}, "values": {"refractive_index_at_long_wavelengths": 2.79, "electronic_permittivity": 7.76, "refractive_index_at_589_nm": 3.17, "refractive_index_at_589_nm_by_polarisation": {"across c": 3.04, "along c": 3.42}, "birefringence_at_long_wavelengths": 0.329, "birefringence_at_589_nm": 0.384, "abbe_number": null, "onset_of_direct_absorption_at_1_per_μm_eV": 2.57, "onset_above_band_gap_eV": 0.19, "onset_of_direct_absorption_at_10_per_μm_eV": 2.78, "direct_absorption_at_589_nm_per_μm": 0, "efficiency_of_an_ideal_solar_cell_0.5_μm_thick_by_direct_absorption_percent": 11.2}, "ground_state": {"method": "r²SCAN", "program": "dft", "energy_above_hull_meV_per_atom": 88, "magnetic_order": "none"}, "notes_on_the_results": {"notes": ["Every transition is moved up by 1.02 eV, which makes the least direct gap 2.38 eV, as in HSE06. That is also its band gap.", "The transition across r²SCAN's least direct gap, at Γ, is forbidden or nearly so: its Kane energy 2|p|²/m is under 0.01 eV. The first transition at that point whose mean Kane energy is 1 eV or more lies 2.41 eV higher.", "The polarisations' onsets lie close together: their spread, from where one reaches 1 per μm to where all do, is 0.05 eV.", "Up to 9 eV, the mean ε₂, smoothed, has peaks of 19 at 3.8 eV and 4.1 at 8.0 eV.", "The mean index rises by 0.4974 from 656 to 486 nm, for an Abbe number of 4.4, which doesn't count, since the crystal absorbs at or near those wavelengths.", "Sunlight (AM1.5G) offers 7.7 mA/cm² above the band gap of 2.38 eV, of which a film 500 nm thick on a mirror, with no reflection at its front, absorbs 5.8. With only the radiative loss of a perfect absorber with that gap, a film's efficiency would be 11.2%.", "In hindsight, the test on AgO probably shows no error of HSE06's."]}, "run_times": {"this_property": ["HSE06 single point with band energies (14 atoms, 5×5×5 k-mesh, bands at 5 k-points): 34 s on 16 vCPUs (AMD EPYC).", "r²SCAN single point with independent-particle optics, 2 runs (14 atoms, 5×5×5 k-mesh): 6 s (1 k-point for the optics, 18 empty bands) and 79 s (38 empty bands) on 4 vCPUs (AMD EPYC).", "Together these used 15 vCPU-minutes."]}}